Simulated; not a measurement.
{"formula": "SbAs3Se6", "space_group": "P2_1/m", "property": "point defect", "of": {"defect": "Sn on As's site", "site": ["As", "2e", 0.9143, 0.25, 0.1488]}, "method": {"name": "DD-RSH-CAM supercell at one k-point, with the atoms held where r²SCAN+rVV10 left them after a search in PBEsol, and corrected for its size", "program": "VASP 6.6.1, with our DFT code for the band gap and the permittivities, and pydefect 0.10.1 for the correction", "known_error": "Seventeen donors' levels were 0.19 eV from measured ones on average, but the six deeper than 0.1 eV were 0.4 off and the worst 1.7."}, "notes": ["Charges from +1 to −1 were calculated, in a supercell of 60 atoms whose images lie 11.4 Å apart. There, at one mean-value k-point, away from Γ, VASP relaxed nine defect structures with PBEsol, and then, with r²SCAN+rVV10, the best at each charge that the defect held. A relaxation stops, often at its first step in the second functional, once it is predicted to gain under 4 meV more in the first or 8 meV in the second, and that gain is counted. One that runs out of steps may have up to 50 meV left. The size correction (after Kumagai and Oba) uses a static permittivity of 16 to 118 by axis. Of three sites it is on the one that is lowest at a charge of −1, by 0.16 and 0.48 eV in PBEsol. Its other charges were started only there, and on another site its levels may differ.", "Only the nearest neighbours are listed, so longer bonds may be left out.", "The remaining notes are on the crystal's structure and ground state.", "Without spin–orbit coupling, a narrow gap in r²SCAN+rVV10 of a compound of Sb, Te, Hg or Tl can be too wide as well as too narrow."], "caution": "Some of these results are doubtful; see the notes after them.", "values": {"host_band_gap_eV": 0.88, "stable_charges": null, "transition_levels": null}, "structure": {"cell": {"a": 11.642, "b": 3.809, "c": 12.126, "beta": 107.32}, "sites": [["Sb", "2e", 0.1679, 0.25, 0.4781], ["As", "2e", 0.3645, 0.25, 0.947], ["As", "2e", 0.5882, 0.25, 0.6299], ["As", "2e", 0.9143, 0.25, 0.1488], ["Se", "2e", 0.14, 0.25, 0.9928], ["Se", "2e", 0.2532, 0.25, 0.2959], ["Se", "2e", 0.5602, 0.25, 0.8944], ["Se", "2e", 0.6041, 0.25, 0.437], ["Se", "2e", 0.7385, 0.25, 0.2149], ["Se", "2e", 0.984, 0.25, 0.6312]], "relaxed_in": "r²SCAN+rVV10", "starting_structure": "a calculated one from the Alexandria database"}, "ground_state": {"method": "r²SCAN+rVV10", "program": "our DFT code", "energy_above_hull_meV_per_atom": 27, "magnetic_order": "none"}, "notes_on_the_results": {"notes": ["VASP then ran DD-RSH-CAM on three of the defect's structures and on the perfect cell, with the atoms held. Those are the states that were stable in r²SCAN or might become so, and the hybrid hasn't tested any other charge. The valence-band top is the perfect cell's highest level, moved by r²SCAN's step from its k-point to the true top, and the gap of 0.9 eV is DD-RSH-CAM's by our DFT code. These values leave out spin–orbit coupling, which narrows the ground state's gap by 0.02 eV. DD-RSH-CAM's share of exact exchange falls from 100% at short range to 6% at long range, which is the inverse of the crystal's electronic permittivity, and is half way between at 0.4 Å.", "A charge of +1 isn't counted, since its last carriers may belong to the host, and stay near the defect only in so small a cell. But it may be a real state of the defect.", "As the Fermi level rises through the gap, the defect's charge seems to go from +1 to −1. (+1/−1) isn't settled, and came out 0.18 eV above the valence-band top and 0.70 eV below the conduction-band bottom. It takes more than one electron at once, but there the charge 0 lies 0.07 eV higher, so near that a negative U isn't shown.", "Counting from the valence-band top, the study from r²SCAN+rVV10's energies, in HSE06's gap of 0.9 eV, has (0/−1) at 0.12 eV. That puts (0/−1) 0.82 eV below HSE06's conduction-band bottom.", "At a charge of −1, it has 6 Se at 2.80 to 3.34 Å, where As had 5 Se at 2.41 to 3.20 Å, and lies 0.3 Å off the site. At a charge of +1, it has 5 Se at 2.58 to 2.91 Å, where As had 3 Se at 2.41 to 2.52 Å, and lies 0.4 Å off the site."]}, "run_times": {"this_property": ["Our DFT code, r²SCAN DFPT permittivity and Born charges with their ground state (20 atoms, 72 k-points, further k-points of its own for the field's response): 14 s on one H100 GPU.", "Our DFT code, RPA@r²SCAN dielectric matrix at one q-point with its ground state (20 atoms, 2 k-points, 2,141 empty bands, 100 eV screening cutoff): 77 s on 16 vCPUs (AMD EPYC).", "Our DFT code, DD-RSH-CAM single point (20 atoms, 36 k-points): 30 min on 32 vCPUs (AMD EPYC).", "Our DFT code, DD-RSH-CAM's screened stand-in single point with band energies (20 atoms, 36 k-points, bands at 5 k-points): 2.0 h on 32 vCPUs (AMD EPYC).", "Our DFT code, r²SCAN single point (20 atoms, 18 k-points): 13 s on 4 vCPUs (AMD EPYC).", "Our DFT code, r²SCAN single point (20 atoms, 72 k-points): 13 s on 16 vCPUs (AMD EPYC).", "Our DFT code, r²SCAN single point with band energies, 3 runs (20 atoms, 48 k-points): from 11 s (bands at 24 k-points) to 31 s (bands at 92 k-points) on 16 vCPUs (AMD EPYC), summing to 55 s.", "Our DFT code, r²SCAN single point with band energies (20 atoms, 42 k-points, bands at 4 k-points): 30 s on 4 vCPUs (AMD EPYC).", "Our DFT code, HSE06 single point with band energies (20 atoms, 36 k-points, bands at 5 k-points): 81 min on 32 vCPUs (AMD EPYC).", "Our DFT code, r²SCAN DFPT Γ-point phonons, permittivity and Born charges with their ground state (20 atoms, 72 k-points, further k-points of its own for the field's response): 9.3 min on 16 vCPUs (AMD EPYC).", "Our DFT code, r²SCAN DFPT Γ-point phonons with their ground state (20 atoms, 320 k-points): 11 min on 16 vCPUs (AMD EPYC).", "pydefect, finite-size charge corrections, 11 runs: 2 to 4 s each on 4 vCPUs, summing to 27 s.", "Its runs, timed or not, include those on the perfect crystal, and the semilocal search for the defect's structures."]}}